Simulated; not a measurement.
{"formula": "AgVWO6", "space_group": "P-31c", "property": "effective masses", "method": {"name": "r²SCAN without spin–orbit coupling or phonons, as the bare bands' conductivity masses, averaged over each edge's carriers at 300 K", "program": "The DFT code and BoltzTraP2 26.3.1"}, "notes": ["A carrier's mass is the harmonic mean over directions.", "The distance to the next band is the least at one k-point, among the states within 0.1 eV of the edge.", "Spin–orbit coupling on its heavy atoms can change the masses markedly.", "Coordinates of k are in the reciprocal axes of the conventional cell.", "The remaining notes are on the crystal's structure and ground state.", "r²SCAN puts Cu's and Ag's filled d levels too high, so such a compound's gap is typically 0.8 to 1.5 eV too narrow, and can close."], "caution": "Some of these results are doubtful; see the notes after them.", "structure": {"cell": {"a": 5.041, "c": 9.904}, "sites": [["Ag", "2b", 0, 0, 0], ["V", "2c", "1/3", "2/3", 0.25], ["W", "2d", "2/3", "1/3", 0.25], ["O", "12i", 0.0057, 0.3834, 0.1431]], "relaxed_in": "r²SCAN", "starting_structure": "a calculated one from the Alexandria database"}, "values": {"electron_mass_mₑ": 2.4, "electron_masses_by_direction_mₑ": {"in the ab plane": 1.7, "along c": 16}, "electron_density_of_states_mass_mₑ": 5.1, "effective_density_of_conduction_states_at_300_K_per_cm3": 2.9e+20, "conduction_bottom_at": "near k = (0.33, 0.33, 0.48)", "distance_to_the_next_conduction_band_eV": 0.0, "hole_mass_mₑ": 0.93, "hole_masses_by_direction_mₑ": {"in the ab plane": 1.3, "along c": 0.6}, "hole_density_of_states_mass_mₑ": 2.2, "effective_density_of_valence_states_at_300_K_per_cm3": 8.4e+19, "valence_top_at": "M", "distance_to_the_next_valence_band_eV": 0.33}, "ground_state": {"method": "r²SCAN", "program": "dft", "energy_above_hull_meV_per_atom": 94, "magnetic_order": "none"}, "notes_on_the_results": {"notes": ["The gap of these bands, 0.68 eV, is well under HSE06's with spin–orbit coupling, 1.48, so their edges may be other states than the real ones, or have other shapes."], "on_the_method": {"known_error": "These bands' gap is far from HSE06's, which our tests don't cover, and a light band's mass can then be off by a factor of two or more."}}, "run_times": {"this_property": ["r²SCAN single point with band energies, 5 runs (18 atoms, 144 k-points): from 7 s (bands at 40 k-points) to 23 s (bands at 320 k-points) on 16 vCPUs (AMD EPYC), summing to 70 s.", "r²SCAN single point with band energies (18 atoms, 144 k-points, bands at 1 k-point): 14 s on 4 vCPUs (AMD EPYC).", "BoltzTraP2, band interpolation and Boltzmann transport (18 atoms, 6 bands, 271 irreducible k-points): 9 s on 4 vCPUs (AMD EPYC).", "Together these used 20 vCPU-minutes."]}}